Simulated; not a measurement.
{"formula": "HfTiSi2", "space_group": "Pmn2_1", "property": "orbital make-up of the electronic states", "method": {"name": "r²SCAN, with Löwdin's projections of the states", "program": "our DFT code", "known_error": "In our tests on 61 crystals, our DFT code and VASP agreed within 0.05 eV on a centre and 1 point on a share nine times in ten, but another choice of orbitals often changes a share by 10 to 60% of itself, and typically moves a centre by 0.1 eV, or by 0.3 for an early metal's d and 0.7 for a metal's p."}, "notes": ["Our DFT code projects the states on free atoms' orbitals, made orthogonal by Löwdin's method, and our own script averages over energy, so counts and shares are approximate.", "A shell's centre is the mean energy of the middle 80% of its filled states, over all its element's atoms, and its marks are the means around their 10% and 90% points. Its count includes its share of the bonds, so a formally empty shell has one too.", "Energies are from the Fermi level, and states are counted down to −17 eV. A shell may have gaps between its marks, so its centre is a mean and needn't be a level. Weight in a distant band can pull a mark far out, and the centre too.", "Densities of states are of both spins, and are converged to about 5%, except beside narrow peaks and in dips. Those at the Fermi level are averaged over about 0.1 eV, so beside a steep edge they take in its tail.", "The rest of the states lies in shells that aren't named, such as most elements' outer s, or in no orbital, as between the atoms. Most metals' empty p shells aren't projected on, so their neighbours' counts and shares take in part of that weight.", "These states are calculated without spin–orbit coupling, which would split Hf 5d."], "structure": {"cell": {"a": 3.7, "b": 6.686, "c": 5.124}, "sites": [["Hf", "2a", 0, 0.0751, 0], ["Ti", "2a", 0, 0.5748, 0.2468], ["Si", "2a", 0, 0.22, 0.5146], ["Si", "2a", 0, 0.6927, 0.732]], "relaxed_in": "r²SCAN", "starting_structure": "a calculated one from the Open Quantum Materials Database"}, "values": {"filled_shells": {"Hf 5d": {"electrons_per_atom": 3.3, "centre_eV": -2.73, "lower_mark_eV": -7.4, "upper_mark_eV": -0.7}, "Ti 3d": {"electrons_per_atom": 3.1, "centre_eV": -2.01, "lower_mark_eV": -5.5, "upper_mark_eV": -0.5}, "Si 3p": {"electrons_per_atom": 2.9, "centre_eV": -4.08, "lower_mark_eV": -8.1, "upper_mark_eV": -1.8}}, "states_at_the_fermi_level_per_eV_per_atom": 0.23, "mean_states_per_eV_per_atom_in_ranges_from_the_fermi_level": {"−1.5 to 0 eV": 0.48, "−0.3 to 0 eV": 0.24, "0 to 0.3 eV": 0.28, "0 to 1.5 eV": 0.55}, "shares_at_the_fermi_level_percent": {"Ti 3d": 51, "Hf 5d": 31, "Si 3p": 11, "the rest": 7}, "states_at_the_fermi_level_per_eV_per_atom_of_its_element": {"Hf 5d": 0.28, "Ti 3d": 0.46, "Si 3p": 0.048}}, "ground_state": {"method": "r²SCAN", "program": "our DFT code", "energy_above_hull_meV_per_atom": 11, "magnetic_order": "none"}, "notes_on_the_results": {"notes": ["Within 1.5 eV of the Fermi level the density of states, per eV and atom and averaged over about 0.1 eV, is highest (0.88) at the upper end of that range. Within 1.5 eV of the Fermi level it is lowest (0.19) at −0.05 eV."]}, "run_times": {"this_property": ["Our DFT code, r²SCAN single point with density of states (8 atoms, 420 k-points, 2,340-point k-mesh for the density of states): 37 s on 16 vCPUs (AMD EPYC)."]}}